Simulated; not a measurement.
{"formula": "W3MoS8", "space_group": "P-6m2", "property": "lattice thermal conductivity", "of": {"temperature_K": 300}, "method": {"name": "the phonons' Boltzmann equation with three-phonon, four-phonon and isotope scattering, and wave-like tunnelling between branches, on forces from r²SCAN+rVV10", "program": "The DFT code, phono3py 4.13 and FourPhonon 1.3, with our own scripts for the force constants", "known_error": "In our test of r²SCAN+rVV10 near 300 K on 14 crystals of layers or chains, and none of molecules, it was typically a factor of 1.4 from the measured value, and mostly too high."}, "notes": ["The conductivity is the ordered model's. Scattering by disorder is left out, so the disordered alloy's may be several times lower, above all where it mixes unlike masses.", "The conductivity is a mean over directions, for the perfect lattice as it is at 0 K, whether or not that survives to this temperature.", "The force constants were fitted to the forces in 90 randomly displaced supercells, with Born charges found by perturbation theory with r²SCAN.", "Across weak bonds the value is the least sure: in three layered crystals, other random supercells moved it by 11 to 24%, and the ratio of the best direction to the worst by up to 37%.", "The strongest bonds set the cubic forces' share, which says little of a loosely held atom.", "The carriers' medians are weighted by the heat that each mode carries, and that of the free path needn't be the product of the other two. These medians follow whichever modes still carry the heat, so more scattering can raise them.", "The carriers' speed along a direction is only its part that way, and the figures that name no direction are of the mean.", "Branches are counted from the lowest at each wavevector.", "The phonons' mesh has 675 wavevectors, and a listed mode's share of the heat is that of all its equivalent wavevectors together. The modes nearest Γ also stand for the longer waves that the mesh misses, so their shares, and those of the lowest frequencies, depend on the mesh.", "The grains' walls are taken to scatter every phonon.", "Wavevectors q are in the reciprocal axes of the conventional cell.", "The values leave out spin–orbit coupling."], "caution": "Some of these results are doubtful; see the notes after them.", "structure": {"cell": {"a": 3.171, "c": 24.954}, "sites": [["W", "1a", 0, 0, 0], ["W", "2h", "1/3", "2/3", 0.2503], ["Mo", "1b", 0, 0, 0.5], ["S", "2g", 0, 0, 0.1877], ["S", "2g", 0, 0, 0.3129], ["S", "2h", "1/3", "2/3", 0.0626], ["S", "2h", "1/3", "2/3", 0.4376]], "relaxed_in": "r²SCAN+rVV10", "starting_structure": "an ordered model of a disordered alloy, made by putting other elements into a structure from the Materials Project or the Crystallography Open Database and relaxing it with the learned potential PET-OMat"}, "values": {"conductivity_W_per_m_K": 120, "conductivity_by_axis_W_per_m_K": {"a": 180, "b": 180, "c": 1.8}, "isotopically_pure_conductivity_W_per_m_K": 160, "conductivity_in_100_nm_grains_W_per_m_K": 30, "lattice_thermal_diffusivity_mm2_per_s": 64, "isochoric_heat_capacity_MJ_per_m3_K": 1.93, "heat_carriers": {"median_free_path_nm": 370, "median_speed_km_per_s": 3.0, "median_lifetime_ps": 81, "percent_of_heat_capacity_that_carries_half_the_heat": 5.5}, "heat_carriers_along_the_best_direction": {"median_speed_km_per_s": 2.7, "median_lifetime_ps": 81, "percent_of_heat_capacity_that_carries_half_the_heat": 3.4}, "heat_carriers_along_the_worst_direction": {"median_speed_km_per_s": 1.5, "median_lifetime_ps": 230, "percent_of_heat_capacity_that_carries_half_the_heat": 0.04}, "frequency_below_which_heat_is_carried_cm-1": {"50%": 107, "90%": 148}, "percent_of_heat_by_frequency_cm-1": {"0 to 60": 15, "60 to 80": 14, "80 to 100": 17, "100 to 120": 21, "120 to 140": 19, "140 to 160": 7, "160 to 180": 3, "over 180": 2}, "percent_of_heat_by_branch": {"1": 9, "2": 7, "3": 8, "4": 6, "5": 9, "6": 8, "7 to 36": 53}, "modes_that_carry_the_most_heat": [{"branch": 9, "at": "q = (1/15, 0, 1/3)", "equivalent_wavevectors": 12, "frequency_cm-1": 48, "speed_km_per_s": 5.4, "lifetime_ps": 96, "percent_of_heat": 1.8}, {"branch": 9, "at": "q = (1/15, 1/15, 1/3)", "equivalent_wavevectors": 12, "frequency_cm-1": 78, "speed_km_per_s": 4.9, "lifetime_ps": 89, "percent_of_heat": 1.3}, {"branch": 10, "at": "q = (2/15, 1/15, 1/3)", "equivalent_wavevectors": 24, "frequency_cm-1": 112, "speed_km_per_s": 3.9, "lifetime_ps": 87, "percent_of_heat": 1.3}, {"branch": 9, "at": "q = (2/15, 1/15, 1/3)", "equivalent_wavevectors": 24, "frequency_cm-1": 112, "speed_km_per_s": 3.9, "lifetime_ps": 84, "percent_of_heat": 1.3}, {"branch": 9, "at": "q = (2/15, 0, 1/3)", "equivalent_wavevectors": 12, "frequency_cm-1": 90, "speed_km_per_s": 4.8, "lifetime_ps": 130, "percent_of_heat": 1.3}, {"branch": 11, "at": "q = (2/15, 1/15, 1/3)", "equivalent_wavevectors": 24, "frequency_cm-1": 112, "speed_km_per_s": 3.9, "lifetime_ps": 84, "percent_of_heat": 1.3}, {"branch": 10, "at": "q = (2/15, 0, 1/3)", "equivalent_wavevectors": 12, "frequency_cm-1": 90, "speed_km_per_s": 4.7, "lifetime_ps": 140, "percent_of_heat": 1.2}, {"branch": 9, "at": "q = (1/15, 0, 0)", "equivalent_wavevectors": 6, "frequency_cm-1": 47, "speed_km_per_s": 5.5, "lifetime_ps": 100, "percent_of_heat": 1.2}], "heat_capacity_weighted_anharmonic_linewidth_percent_of_frequency": 0.15, "cubic_forces_at_classical_thermal_displacements_percent_of_harmonic": 12, "four_phonon_percent_of_heat_carrying_phonons_scattering": 5, "tunnelling_percent_of_conductivity": 0}, "ground_state": {"method": "r²SCAN+rVV10", "program": "dft", "energy_above_hull_meV_per_atom": 0, "magnetic_order": "none"}, "notes_on_the_results": {"notes": ["The conductivity would be 9% higher without four-phonon scattering, and 34% lower in the relaxation-time approximation.", "Our own correction for the longest sound waves, which phono3py's mesh samples poorly, gives 3% of the conductivity.", "In its harmonic spectrum, by frozen waves, a mode at Γ or on the zone's boundary is too soft, beside the calculation's noise, to be sure of its frequency or that it's real.", "The remaining notes are on the crystal's structure and ground state.", "At its size, the gap in r²SCAN+rVV10 is typically 20 to 40% too narrow, by our tests, and can be under half the real one."]}, "run_times": {"this_property": ["Drawing of randomly displaced supercells: 2 s on 4 vCPUs (Intel Xeon).", "r²SCAN+rVV10 single point, 94 runs: from 7 s (36 atoms, 12 k-points) to 27 s (60 atoms, 15 k-points) on 16 vCPUs (AMD EPYC), summing to 20 min.", "r²SCAN DFPT permittivity and Born charges with their ground state (12 atoms, 162 k-points, 162-point k-mesh for the density and further k-points of its own for the field's response): 30 s on 16 vCPUs (AMD EPYC).", "phono3py and FourPhonon, phonon Boltzmann transport with three-phonon scattering and randomly sampled four-phonon processes, after a fit of force constants to given forces (12 atoms, 675 three-phonon q-points): 3.9 min on 16 vCPUs (AMD EPYC).", "Together these used 6.6 vCPU-hours."]}}